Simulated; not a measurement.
{"title": "A matched pair for the selective deposition of Mo: MoCl₅, with OctPO₃H₂ as the inhibitor, on W(110) and on Si₃N₄", "precursor": "MoCl₅ [molybdenum pentachloride]", "inhibitor": "OctPO₃H₂ [octylphosphonic acid]", "co-reactant": "H₂ [hydrogen]", "series": ["Selective deposition: each precursor, after OctPO₃H₂ [octylphosphonic acid], on two surfaces. The first is bare W(110), and the second is amorphous Si₃N₄ with 4.3 NH₂ and 4.3 NH per nm²", "Selective deposition: MoCl₅ [molybdenum pentachloride], after each inhibitor, on two surfaces. The first is bare W(110), and the second is amorphous Si₃N₄ with 4.3 NH₂ and 4.3 NH per nm²"], "method": "Plane-wave PAW DFT, on periodic slabs. Learned potentials quenched any glass and proposed the poses and paths, and r²SCAN+rVV10 refined the lowest, so it gives the structures, bond lengths and charges. The other functionals' energies are single points on those structures, with hybrids only where the slab has a gap. A lower pose or path may exist, and only a few sorts of first reaction were searched. On a layer those were up to three sorts at what is left of the surface, and one attack on the inhibitor.", "known_errors": "Such calculations failed our test of whether they predict a measured selectivity. A kinetic rule, which we fixed beforehand, turned their energies into a call of growth on one surface, on the other, or with no selectivity. It was right for 22 of 50 published cases (44%), where always saying “no selectivity” is right for 25. Of the 25 selective cases it got 6 and had 3 backwards, and it called 9 of the other 25 selective. Where all the functionals agreed it was right for 19 of 38. On 24 further cases it got 11, as does that same guess. This tests the slabs, the energies and that rule together, and says nothing of any one energy's accuracy. The simpler comparisons of rates that are given here weren't tested themselves, and neither they nor the methods' agreement should be read as a forecast of whether or where a film grows. Each surface is one small, ideal patch, which is taken to stay as it is. A rate is that of the most reactive site that was found, however scarce, so a face with few such sites can seem as reactive as one with many. Steps, grain boundaries, dirt, later reactions, the precursor's decomposition in the gas and the growth of nuclei are left out, so a ratio of first steps' rates isn't a film's selectivity. This method's transition states missed our check against measurements: r²SCAN+rVV10 put 18 of 19, mostly of small molecules on silicon and metals, lower against the gas than experiments do, and was off by 0.38 eV on average (76% of their mean size, or 3.7 decades in a rate at 250 °C), and rev-vdW-DF2 by 0.30 eV (59%). A second check judged r²SCAN+rVV10's mean errors by pass marks that we fixed beforehand. Its measurements are mostly of small molecules, and its desorptions mostly of weakly bound ones, near 200 K. The 55 free-energy barriers to desorption from metals were 22% off, mostly too high, which passes, but is no better than guessing one value for all (rev-vdW-DF2 was 30% off, mostly too low, and misses). Without Au and Ag r²SCAN+rVV10's error is 32%, which would miss. The 31 on bare oxides and graphite were 18% off, which passes (rev-vdW-DF2 was 29% off, and misses). The 20 prefactors of desorption were 1.5 decades off, mostly too high, which only just passes, but is no better than guessing one value for all. The 16 free-energy barriers to a first reaction on metals were 26% off, mostly too low, which misses (rev-vdW-DF2 was 26% off, mostly too low, and misses). The 14 free-energy barriers to a layer's decomposition on metals were 51% off, mostly too high, which misses, and is no better than guessing one value for all (rev-vdW-DF2 was 50% off, and misses). The worst was four times too high, in a perfect layer that left its fragments no free site, and 3 more layers gave no value. The 10 chances that a precursor reacts at a collision were 4.2 decades off, too high in 8, which misses, and is no better than guessing one value for all (rev-vdW-DF2 was 4.0 decades off, too high in 8, and misses). About half of those references are our estimates from the dose that saturates a face, whereas the calculation is for its best site. The 12 chances that H₂ or CH₄ reacts at a collision with a metal were 1.6 decades off, too high in 12, which passes (rev-vdW-DF2 was 1.0 decades off, too high in 10, and passes). The 43 full layers' densities were 27% off, which misses. On metals the outcome was right for 42 of 43 molecules that react on heating, and 18 of 27 that leave whole, which misses. Another 5 of its slowest cases hadn't ended. No rate was checked for a precursor of Mo, Ru or Hf, on a native oxide, or for any precursor on a layer. The Si₃N₄ slab isn't in its lowest form. The values here count from the slab as it was prepared, unless they say otherwise.", "definitions": "Energies are electronic ones, in eV, with no zero-point term. A binding energy, a top and a reaction energy count from the surface and the molecule apart, and are negative where they lie lower. A reaction's top is its highest saddle, or what stands in for one, and its products may lie higher still. Its barrier is that top above the whole molecule's bound state, as it's given. No barrier was searched between that state and the gas or a path's start, so the desorption barrier is taken as the binding's size. A reaction's values are those of the site where its path was followed, and its product may lie lower at another. A table of the fastest reaction's rates takes each method's own fastest at each temperature. But on a layer each reaction's way in from the gas was followed too, and gives the top where it's the harder step. A layer's loss counts from the intact layer, with any co-reactant apart. It's that of one of the better-held molecules, so a weaker one may go sooner, and the last ones later. A method that has no value for it is given r²SCAN+rVV10's in the fates. Those and the uptakes are a freshly dosed layer's, before any co-reactant. A star marks what is bound to the surface, and ·H a molecule or ligand that has taken up a hydrogen.", "rates": {"about": "Rates are by transition-state theory, from each named method's energies on r²SCAN+rVV10's structures, with a value for each temperature. The spread is the range of the methods' logarithms. rev-vdW-DF2 and optB88-vdW are close kin, so their agreement shows little. Gases are ideal, with their translation, rigid rotation, symmetry number and spin. Calculated vibrations are r²SCAN+rVV10's harmonic ones, of the whole molecule and of the surface's light atoms that it engages. A small imaginary one counts as real, and any under 50 cm⁻¹ is raised to that. Vibrations from the clean face are r²SCAN+rVV10's harmonic ones for the same sort of state without the inhibitor, so they leave out any entropy that crowding takes. Estimated vibrations come from a rule of ours, which turns a gas's rigid motions into soft vibrations and is fitted to calculated ones, so their prefactors are only typical ones. On 919 calculated states, most of them outside that fit, it misses the free energy's thermal part by 12% on average (about 13-fold in a rate at 280 °C), and by far more with bulky ligands, so it's shifted to match a like calculated state where there is one. Every site is taken to cover 0.2 nm², to match the calculated one, to ignore its neighbours and to trap each molecule that strikes it while it's empty. Desorption follows from that by detailed balance. “At once” marks a constant over kT/h, about 10¹³ s⁻¹, where this theory fails and no spread is given. A reaction's rate is how fast an unreacted site is converted for good, if that were its only reaction. A product can fall back until its by-product leaves, or until a further step uses it up, which is assumed to take a second. Only the time that a site spends unreacted is counted, so a rate can exceed that step's. A layer's group that leaves as a molecule counts as lost only once it's in the gas. An H atom that splits off an arriving molecule on a metal is assumed not to return. The rate includes the wait for a molecule, so it can't exceed the collisions, and methods that all reach that limit may still differ on the barrier. Tunnelling, other conformers and a weakly bound molecule's free gliding are left out, so the spread isn't the whole error. These are single steps on an ideal face, and not rates of growth.", "celsius": [250, 400, 550], "pressures_Pa": {"inhibitor": 100, "co-reactant": 100}}, "surfaces": {"W(110)": {"is": "bare W(110)", "work_function_eV": {"r²SCAN+rVV10": 4.99}}, "Si₃N₄": {"is": "amorphous Si₃N₄ with 4.3 NH₂ and 4.3 NH per nm²", "note": "This is one patch of 1.2 nm² of one glass, whose sites differ from each other and from other patches'. Its top has tetrahedra that share an edge, which may be unusually reactive.", "slab's_band_edges_from_the_vacuum_eV": {"r²SCAN+rVV10": {"highest_filled": -4.53, "lowest_empty": -0.76}, "HSE06-D3(BJ)": {"highest_filled": -5.15, "lowest_empty": -0.75}}}}, "precursor_on_the_clean_surfaces": {"W(110)": {"doubts": ["Some of these results are doubtful; see the notes after them."], "whole_molecule": {"held_by": "4 bonds between its Mo and the face's W and 6 bonds between its Cl and the face's W", "shortest_distances_Å": {"its Mo to the face's W": 2.74, "its Cl to the face's W": 2.42}, "its_most_stretched_bond": "Mo–Cl, by 18%", "bader_charge_of_the_bound_molecule_e": -1.73, "binding_energy_eV": {"r²SCAN+rVV10": -6.79, "rev-vdW-DF2": -6.19, "optB88-vdW": -6.05, "spread": "0.74 eV (11%)"}, "vibrations": "calculated", "desorption": {"log10_prefactor_per_second_at_400_C": 18.0, "log10_rate_constant_per_second": {"r²SCAN+rVV10": [-46.1, -31.8, -22.7], "rev-vdW-DF2": [-40.3, -27.3, -19.1], "optB88-vdW": [-39.0, -26.3, -18.2], "spread": [7.1, 5.5, 4.5]}}}, "fastest_reaction_by_r²SCAN+rVV10_at_400_C": {"equation": "MoCl₅ → MoCl₄* + Cl*", "doubts": ["Some of these results are doubtful; see the notes after them."], "sort": "scission of its Mo–Cl bond", "lengths_at_its_top_Å": {"Mo–Cl, parting": 2.69}, "bader_charge_of_the_gas's_atoms_at_its_end_e": -1.92, "vibrations": "calculated", "log10_prefactor_per_second_at_400_C": 12.5, "notes_on_the_results": {"doubts": ["By r²SCAN+rVV10 at 400 °C its product mostly falls back, so its rate rests on the assumed further step, and would be higher if that is quicker, as when its parts move apart on the metal or one of them desorbs."]}}, "notes_on_the_results": {"doubts": ["The search for poses also met a reacted state (MoCl₅ → MoCl₃* + Cl* + Cl*) at about -7.4 eV in r²SCAN+rVV10, below the bound molecule and every product on the surface that is given. No path to it is given, so the molecule may be held more firmly than these values and rates suggest."]}}, "Si₃N₄": {"cell": "1.16 nm², 105 atoms before the gas, 1×1 k-points and 510 eV", "doubts": ["Some of these results are doubtful; see the notes after them."], "whole_molecule": {"held_by": "1 bond between its Mo and the face's N and 2 hydrogen bonds between its Cl and the face's H", "shortest_distances_Å": {"its Mo to the face's N": 1.88, "its Cl to the face's H": 2.08}, "its_most_stretched_bond": "Mo–Cl, by 10%", "bader_charge_of_the_bound_molecule_e": -0.68, "binding_energy_eV": {"r²SCAN+rVV10": -2.49, "rev-vdW-DF2": -2.27, "optB88-vdW": -2.47, "HSE06-D3(BJ)": -2.83, "spread": "0.56 eV (22%)"}, "vibrations": "calculated", "desorption": {"log10_prefactor_per_second_at_400_C": 18.3, "log10_rate_constant_per_second": {"r²SCAN+rVV10": [-4.3, 0.8, 3.9], "rev-vdW-DF2": [-2.2, 2.4], "optB88-vdW": [-4.1, 0.9, 4.1], "HSE06-D3(BJ)": [-7.5, -1.8]}}}, "fastest_reaction_by_r²SCAN+rVV10_at_400_C": {"equation": "N–H* + MoCl₅ → N–MoCl₄* + HCl", "sort": "exchange of its Cl with the face's N–H", "lengths_at_its_top_Å": {"N–H, parting": 3.25, "Mo–Cl, parting": 3.53, "Mo–N, forming": 1.92}, "vibrations": "calculated", "log10_prefactor_per_second_at_400_C": 12.4, "notes_on_the_results": {"doubts": ["At its path's end the HCl has given its proton to another atom, so its desorption energy includes its forming again."]}}, "other_reactions": [{"equation": "MoCl₅ → MoCl₅*, with new covalent bonds", "notes_on_the_results": {"doubts": ["At 400 °C its product mostly falls back."]}}], "notes_on_the_results": {"doubts": ["One of the face's protons moved to, or well towards, another atom under the bound molecule. The binding includes that, and no barrier to it was searched for."]}}}, "inhibitor_on_the_clean_surfaces": {"W(110)": {"cell": "1.48 nm², 84 atoms before the gas, 3×3 k-points and 540 eV", "doubts": ["Some of these results are doubtful; see the notes after them."], "whole_molecule": {"held_by": "1 bond between its O and the face's W", "shortest_distances_Å": {"its O to the face's W": 2.09}, "its_most_stretched_bond": "O–H, by 4%", "bader_charge_of_the_bound_molecule_e": -0.16, "binding_energy_eV": {"r²SCAN+rVV10": -2.48, "rev-vdW-DF2": -2.14, "optB88-vdW": -2.31, "spread": "0.34 eV (14%)"}, "vibrations": "calculated", "desorption": {"log10_prefactor_per_second_at_400_C": 20.7, "log10_rate_constant_per_second": {"r²SCAN+rVV10": [-3.0, 2.3, 5.6], "rev-vdW-DF2": [0.3, 4.9, 7.7], "optB88-vdW": [3.5, 6.6]}}}, "fastest_reaction_by_r²SCAN+rVV10_at_400_C": {"equation": "OctPO₃H₂ → C₈H₁₈O₃P* + H*, by O–H scission", "doubts": ["Some of these results are doubtful; see the notes after them."], "sort": "scission of its O–H bond", "lengths_at_its_top_Å": {"O–H, parting": 1.14}, "reaction_energy_eV": {"r²SCAN+rVV10": -4.16, "rev-vdW-DF2": -3.67, "optB88-vdW": -3.84, "spread": "0.49 eV (12%)"}, "vibrations": "calculated", "log10_prefactor_per_second_at_400_C": 13.4, "notes_on_the_results": {"doubts": ["On its path the molecule comes near its periodic image, so the values include that contact."]}}, "other_reactions": [{"equation": "OctPO₃H₂ → C₈H₁₈O₃P* + H*, by C–H scission", "doubts": ["Some of these results are doubtful; see the notes after them."], "r²SCAN+rVV10": {"reaction_energy_eV": -2.96}, "notes_on_the_results": {"doubts": ["On its path the molecule comes near its periodic image, so the values include that contact.", "Its reaction energy is that of a lower form of the product, to which no way was calculated."]}}], "notes_on_the_results": {"doubts": ["The bound molecule comes within 2.0 Å of its periodic image, so its energy includes that contact."]}}, "Si₃N₄": {"cell": "2.33 nm², 210 atoms before the gas, 1×1 k-points and 540 eV", "whole_molecule": {"held_by": "2 hydrogen bonds between its H and the face's N and 1 hydrogen bond between its O and the face's H", "shortest_distances_Å": {"its H to the face's N": 1.41, "its O to the face's H": 1.77}, "its_most_stretched_bond": "O–H, by 15%", "bader_charge_of_the_bound_molecule_e": -0.19, "binding_energy_eV": {"r²SCAN+rVV10": -1.89, "rev-vdW-DF2": -1.73, "optB88-vdW": -2.02, "HSE06-D3(BJ)": -2.05, "ωB97M-V": -1.81, "spread": "0.32 eV (17%)"}, "vibrations": "calculated", "desorption": {"log10_prefactor_per_second_at_400_C": 21.9, "log10_rate_constant_per_second": {"r²SCAN+rVV10": [3.9, 7.9, 10.4], "rev-vdW-DF2": [5.4, 9.1, 11.4], "optB88-vdW": [2.6, 6.9, 9.6], "HSE06-D3(BJ)": [2.3, 6.7, 9.4], "ωB97M-V": [4.6, 8.5, 10.9], "spread": [3.1, 2.4, 2.0]}}}, "fastest_reaction_by_r²SCAN+rVV10_at_400_C": {"equation": "NH₂* + OctPO₃H₂ → C₈H₁₈O₃P* + NH₃", "sort": "condensation of its O–H with the face's N–H group", "lengths_at_its_top_Å": {"O–H, parting": 1.95, "H–N, forming": 1.02, "Si–O, forming": 2.4}, "reaction_energy_with_the_by_product_in_the_gas_eV": {"r²SCAN+rVV10": -1.31, "rev-vdW-DF2": -1.15, "optB88-vdW": -1.46, "HSE06-D3(BJ)": -1.36, "ωB97M-V": -1.42, "spread": "0.31 eV (24%)"}, "desorption_barrier_of_the_by_product_eV": {"r²SCAN+rVV10": 0.89, "rev-vdW-DF2": 0.77, "optB88-vdW": 0.81, "HSE06-D3(BJ)": 0.88, "ωB97M-V": 0.75, "spread": "0.14 eV (16%)"}, "vibrations": "calculated", "log10_prefactor_per_second_at_400_C": 11.7, "notes_on_the_results": {"doubts": ["Bonds other than its own changed too, and the energies include that."]}}, "other_reactions": [{"equation": "OctPO₃H₂ → C₈H₁₈O₃P* + H*, by O–H scission, opening one of the face's Si–N bonds", "doubts": ["Some of these results are doubtful; see the notes after them."], "r²SCAN+rVV10": {"reaction_energy_eV": -2.08}, "notes_on_the_results": {"doubts": ["At 400 °C its product mostly falls back.", "One of its bonds parts where no saddle was located, so its saddle is that of another stage."]}}]}}, "inhibitor_layers": {"W(110)": {"form": "a layer of PC₈H₁₈O₃ from OctPO₃H₂, held by O–W bonds (OctPO₃H₂ → PC₈H₁₈O₃* + ½ H₂)", "doubts": ["Some of these results are doubtful; see the notes after them."], "molecules_in_the_cell": 8, "molecules_per_nm2": 5.4, "height_Å": 14.0, "bonds_to_the_face": {"O–W": {"for_each_molecule": 2.5, "mean_Å": 2.21}}, "share_of_the_face_hidden_from_above": 1.0, "widest_opening_from_above_Å": 0.2, "widest_opening_with_one_missing_Å": 0.0, "energy_of_adding_the_first_eV": {"r²SCAN+rVV10": -3.37, "rev-vdW-DF2": -2.99, "optB88-vdW": -3.21, "spread": "0.38 eV (11%)"}, "loss_by_heat": {"equation": "C₈H₁₈O₃P* → C₈H₁₈O₂P* + O*", "doubts": ["An acid's layer on a metal may also decompose by C–H scission, which wasn't searched, and so may go far sooner than this.", "Some of these results are doubtful; see the notes after them."], "reaction_energy_eV": {"r²SCAN+rVV10": -0.28, "rev-vdW-DF2": -0.26, "optB88-vdW": -0.18, "spread": "0.10 eV (36%)"}, "vibrations": "estimated", "log10_rate_of_crossing_its_top_per_molecule_per_second": {"r²SCAN+rVV10": [4.1, 6.2, 7.5], "rev-vdW-DF2": [4.6, 6.6, 7.8], "optB88-vdW": [3.6, 5.8, 7.2], "spread": [1.0, 0.8, 0.6]}, "notes_on_the_results": {"doubts": ["By r²SCAN+rVV10 at 400 °C its product mostly falls back, so its rate of crossing is an upper limit on its decomposing by this path.", "Its top has no imaginary vibration among the atoms that were moved, so it's very flat, or needs more of the face to move.", "One of its bonds parts where no saddle was located, so its saddle is that of another stage.", "In C₈H₁₈O₃P* → C₈H₁₈O₂P* + O* nothing was followed to the gas. Its products lie where the path ended, which may be far above their lowest places. So the molecule may decompose nearly as fast as it crosses that top."]}}, "loss_by_H₂": {"equation": "C₈H₁₈O₃P* + H₂ → OctPO₃H₂ + H*", "doubts": ["Some of these results are doubtful; see the notes after them."], "note": "In r²SCAN+rVV10 its top is crossed far faster than this, and the rate is set by the escape of what leaves.", "reaction_energy_with_the_by_product_adsorbed_eV": {"r²SCAN+rVV10": 0.87, "rev-vdW-DF2": 0.93}, "reaction_energy_with_the_by_product_in_the_gas_eV": {"r²SCAN+rVV10": 2.89, "rev-vdW-DF2": 2.56, "optB88-vdW": 3.16, "spread": "0.60 eV (21%)"}, "vibrations": "calculated", "log10_rate_per_molecule_per_second": {"r²SCAN+rVV10": [-13.8, -7.6, -3.6], "rev-vdW-DF2": [-10.6, -5.1, -2.6], "optB88-vdW": [-16.5, -9.6, -5.3], "spread": [5.9, 4.5, 2.7]}, "notes_on_the_results": {"doubts": ["The layer is crowded, in that its weakest molecule gains 0.8 eV less than a lone one in r²SCAN+rVV10. Any one molecule's loss can relieve that, so a fast loss may only thin the layer."]}}, "notes_on_the_results": {"doubts": ["The program warned of the cell with 8 molecules (density in vacuum).", "The program warned of the cell with 9 molecules (density in vacuum)."]}}, "Si₃N₄": {"form": "a layer of PC₈H₁₈O₃ from OctPO₃H₂, held by O–Si bonds, in place of some of the face's NH₂ (OctPO₃H₂ + NH₂* → PC₈H₁₈O₃* + NH₃)", "molecules_in_the_cell": 5, "molecules_per_nm2": 4.3, "height_Å": 10.4, "bonds_to_the_face": {"O–Si": {"for_each_molecule": 1.0, "mean_Å": 1.64}}, "hydrogen_bonds": {"the face's N–H to its O": {"for_each_molecule": 0.8, "mean_Å": 1.86}}, "share_of_the_face_hidden_from_above": 1.0, "widest_opening_from_above_Å": 0.0, "widest_opening_with_one_missing_Å": 0.2, "face's_protons_left_in_the_cell": {"N–H": 6}, "energy_of_adding_the_first_eV": {"r²SCAN+rVV10": -1.85, "rev-vdW-DF2": -1.72, "optB88-vdW": -2.02, "HSE06-D3(BJ)": -2.02, "ωB97M-V": -1.92, "spread": "0.30 eV (16%)"}, "loss_by_heat": {"equation": "C₈H₁₈O₃P* + H* → C₈H₁₈ + HO₃P*", "doubts": ["Some of these results are doubtful; see the notes after them."], "reaction_energy_with_the_by_product_in_the_gas_eV": {"r²SCAN+rVV10": 3.24, "rev-vdW-DF2": 3.04, "optB88-vdW": 3.38, "HSE06-D3(BJ)": 3.36, "ωB97M-V": 3.31, "spread": "0.34 eV (10%)"}, "vibrations": "calculated", "log10_rate_per_molecule_per_second": {"r²SCAN+rVV10": [-13.0, -7.1, -3.3], "rev-vdW-DF2": [-11.9, -6.2, -2.5], "optB88-vdW": [-11.9, -6.2, -2.5], "HSE06-D3(BJ)": [-14.5, -8.2, -4.2], "ωB97M-V": [-14.1, -7.9, -4.0], "spread": [2.6, 2.0]}, "notes_on_the_results": {"doubts": ["The layer is crowded, in that its weakest molecule gains 0.5 eV less than a lone one in r²SCAN+rVV10. Any one molecule's loss can relieve that, so a fast loss may only thin the layer."]}}, "loss_by_H₂": {"equation": "C₈H₁₈O₃P* + H₂ → OctPO₃H₂ + H*", "doubts": ["Some of these results are doubtful; see the notes after them."], "reaction_energy_with_the_by_product_in_the_gas_eV": {"r²SCAN+rVV10": 3.25, "rev-vdW-DF2": 3.04, "optB88-vdW": 3.64, "ωB97M-V": 3.38}, "vibrations": "calculated", "log10_rate_per_molecule_per_second": {"r²SCAN+rVV10": [-21.7, -15.9, -12.3], "rev-vdW-DF2": [-20.2, -14.8, -11.3], "optB88-vdW": [-23.9, -15.9, -11.6], "HSE06-D3(BJ)": [-21.8, -16.0, -12.3], "ωB97M-V": [-22.8, -16.8, -13.0], "spread": [3.7, 2.0]}, "notes_on_the_results": {"doubts": ["This is of H₂'s binding. No bound state of the whole molecule was found.", "The layer is crowded, in that its weakest molecule gains 0.5 eV less than a lone one in r²SCAN+rVV10. Any one molecule's loss can relieve that, so a fast loss may only thin the layer."]}}}}, "precursor_on_a_full_layer": {"W(110)": {"note": "These take the layer as given, though r²SCAN+rVV10 doesn't show it to stay at 250 or 400 or 550 °C.", "cell": "1.48 nm², with 324 atoms in the slab and its layer, 2×2 k-points and a cutoff of 540 eV", "doubts": ["Some of these results are doubtful; see the notes after them."], "whole_molecule": {"held_by": "the charge that it has traded with the surface, with no bond or hydrogen bond, going by distances", "shortest_distances_Å": {"its Cl to an inhibitor's H": 2.68}, "bader_charge_of_the_bound_molecule_e": -0.56, "binding_energy_eV": {"rev-vdW-DF2": -1.46, "optB88-vdW": -1.73}, "vibrations": "estimated", "desorption": {"log10_prefactor_per_second_at_400_C": 16.8, "log10_rate_constant_per_second": {"r²SCAN+rVV10": [1.8, 7.3], "rev-vdW-DF2": [4.2, 7.0, 8.8], "optB88-vdW": [5.0, 7.1]}}}, "notes_on_the_results": {"doubts": ["The bound precursor is partly or wholly an ion, with no bond to the face or the layer. Such ions repel, so this binding holds only for about one to a cell, and doesn't show that they would fill the sites. No hybrid checked that transfer of charge, which semilocal functionals tend to overstate."]}}, "Si₃N₄": {"cell": "1.16 nm², with 240 atoms in the slab and its layer, 1×1 k-points and a cutoff of 540 eV", "not_searched": ["The clean face's reaction MoCl₅ → MoCl₅*, with new covalent bonds wasn't searched here."], "whole_molecule": {"held_by": "no bond or hydrogen bond, going by distances", "shortest_distances_Å": {"its Cl to an inhibitor's H": 2.74}, "height_of_its_Mo_above_the_undisturbed_layer's_highest_heavy_atom_Å": 0.4, "bader_charge_of_the_bound_molecule_e": -0.01, "binding_energy_eV": {"r²SCAN+rVV10": -0.54, "rev-vdW-DF2": -0.45, "optB88-vdW": -0.72, "HSE06-D3(BJ)": -0.6, "spread": "0.27 eV (50%)"}, "vibrations": "estimated", "desorption": {"log10_rate_constant_per_second": {"r²SCAN+rVV10": [12.7, "at once", "at once"], "rev-vdW-DF2": ["at once", "at once", "at once"], "optB88-vdW": [11.0, 12.2, 13.0], "HSE06-D3(BJ)": [12.1, "at once", "at once"]}}}}}, "precursor_on_a_layer_with_one_molecule_missing": {"W(110)": {"note": "These take the layer as given, though r²SCAN+rVV10 doesn't show it to stay at 250 or 400 or 550 °C.", "cell": "1.48 nm², with 294 atoms in the slab and its layer, 2×2 k-points and a cutoff of 540 eV", "doubts": ["Some of these results are doubtful; see the notes after them."], "whole_molecule": {"held_by": "the charge that it has traded with the surface, with no bond or hydrogen bond, going by distances", "shortest_distances_Å": {"its Cl to an inhibitor's H": 2.78}, "height_of_its_Mo_above_the_undisturbed_layer's_highest_heavy_atom_Å": 2.3, "bader_charge_of_the_bound_molecule_e": -0.54, "binding_energy_eV": {"r²SCAN+rVV10": -1.61, "rev-vdW-DF2": -1.35, "optB88-vdW": -1.62, "spread": "0.27 eV (17%)"}, "vibrations": "estimated", "desorption": {"log10_prefactor_per_second_at_400_C": 16.8, "log10_rate_constant_per_second": {"r²SCAN+rVV10": [2.7, 5.9, 7.8], "rev-vdW-DF2": [7.8, 9.5], "optB88-vdW": [2.6, 5.8, 7.8]}}}, "notes_on_the_results": {"doubts": ["A proton of the surface has already moved in the bound state, from which no path was searched, so a barrier from it is an upper limit, and a rate that waits on it a lower one.", "The bound precursor is partly or wholly an ion, with no bond to the face or the layer. Such ions repel, so this binding holds only for about one to a cell, and doesn't show that they would fill the sites. No hybrid checked that transfer of charge, which semilocal functionals tend to overstate.", "The search met a form of the layer that lies 0.40 eV below the one that it was given, and its energies count from that.", "Other bonds changed too, or an inhibitor was pushed up, and the energies include that."]}}, "Si₃N₄": {"cell": "1.16 nm², with 213 atoms in the slab and its layer, 1×1 k-points and a cutoff of 540 eV", "not_searched": ["The clean face's reaction MoCl₅ → MoCl₅*, with new covalent bonds wasn't searched here."], "whole_molecule": {"held_by": "no bond or hydrogen bond, going by distances", "shortest_distances_Å": {"its Mo to an inhibitor's H": 3.01}, "bader_charge_of_the_bound_molecule_e": -0.02, "binding_energy_eV": {"r²SCAN+rVV10": -0.51, "rev-vdW-DF2": -0.46, "optB88-vdW": -0.71, "HSE06-D3(BJ)": -0.66, "spread": "0.25 eV (49%)"}, "vibrations": "estimated", "desorption": {"log10_rate_constant_per_second": {"r²SCAN+rVV10": [13.0, "at once", "at once"], "rev-vdW-DF2": ["at once", "at once", "at once"], "optB88-vdW": [11.1, 12.3, 13.1], "HSE06-D3(BJ)": [11.5, 12.7, "at once"]}}}, "notes_on_the_results": {"doubts": ["The search met a form of the layer that lies 0.25 eV below the one that it was given, and its energies count from that."]}}}, "comparison": {"about": "These are calculated steps on ideal slabs, and no forecast of whether or where a film grows, even where the methods agree. A rule that we built on such steps called 22 of 50 published cases of selective deposition rightly (44%), where always saying “no selectivity” gets 25. What follows comes from the same states as the rates above. The precursor's uptake is how often an empty site gains it for at least a second. Where the bound molecule stays that long, every collision is assumed to count, less any that a calculated saddle before that state turns back. Otherwise it's the collisions times the chance of its likeliest reaction that leaves its central atom there. It has a range where a product can fall back or carry that atom off, or where the whole molecule, if it ignored its neighbours, would fill most sites but leaves within a second, as the further step that uses that state up takes a second or no time. Where r²SCAN+rVV10 has a by-product leave within that second, its calculated exit is the further step, and gives no range. By our own criterion the inhibitor stays where a lone molecule takes the layer's form within 100 s at 100 Pa, and then can't return to the gas within a second. A form that loses an H to a metal, or an acidic one to a bare metallic nitride's N or a metal's adsorbed O (whose hop to the metal is assumed), stays instead unless it's over 0.2 eV uphill in free energy, with that H adsorbed or gone as H₂ at 0.1 Pa, and always where we lack the H's energy. The layer is then taken to be complete, unless heat removes one of its molecules, or takes one over the top of a scission on a metal (other than a β hydrogen's), within a second, which may only thin it, and the precursor then has no rate. Nor has it where a form that wouldn't last crosses such a top, or loses one of two fragments other than H, sooner than it returns to the gas. Otherwise, where no form stays the surface is taken to be clean, though a few molecules may still break there, and where only another form does, whose layer wasn't calculated, the precursor has no rate. A layer is full by our own cut-off on what a further molecule gains, and a missing molecule's site is as it was before the inhibitor came. Further bonds, cross-links and reactions of a molecule's leftover ligands are left out, and only a few sorts of loss were searched. A form that has given off a by-product is assumed not to return, though on a hydroxylated oxide it might, by taking a neighbouring OH's proton.", "the_inhibitor's_fate": {"W(110)": {"note": "These leave out a possible way of decomposing, which wasn't searched.", "r²SCAN+rVV10": ["thins or decomposes", "thins or decomposes", "thins or decomposes"], "rev-vdW-DF2": ["thins or decomposes", "thins or decomposes", "thins or decomposes"], "optB88-vdW": ["thins or decomposes", "thins or decomposes", "thins or decomposes"]}, "Si₃N₄": {"r²SCAN+rVV10": ["stays", "stays", "stays"], "rev-vdW-DF2": ["stays", "stays", "stays"], "optB88-vdW": ["stays", "stays", "stays"], "HSE06-D3(BJ)": ["stays", "stays", "stays"], "ωB97M-V": ["stays", "stays", "stays"]}}, "log10_of_the_precursor's_uptake_on_W(110)_over_that_on_Si₃N₄": {"without the inhibitor": {"r²SCAN+rVV10": [0.0, 0.1, 0.5], "rev-vdW-DF2": [0.0, 0.5, "0.4 to 1.4"], "optB88-vdW": [0.0, 0.0]}}, "at_400_C": {"the inhibitor": "By r²SCAN+rVV10, on W(110) the inhibitor thins or decomposes, and on Si₃N₄ it stays. On W(110) heat breaks up a better-held molecule of the layer in very roughly 10^-6 s (C₈H₁₈O₃P* → C₈H₁₈O₂P* + O*, -0.3 eV), though its fragments may rejoin. What that leaves can differ from the calculated gap.", "without the inhibitor": "By r²SCAN+rVV10, on W(110) the precursor binds by 6.8 eV and stays, and is assumed to be taken up at every collision, which is an upper limit, as any barrier on its way in is left out. On Si₃N₄ the precursor is taken up by reacting (N–H* + MoCl₅ → N–MoCl₄* + HCl), at about 10^4 s⁻¹. On Si₃N₄ that uptake is an empty site's, but most sites hold the whole molecule, and so react at about 10^2 s⁻¹. Its calculated uptake is within tenfold on the two by all 3 methods. It's over 1 s⁻¹ on both by all 3 methods."}}, "run_times": {"about": "Measured hours of all the calculations that this pair draws on, most of which other records share. A card is a GPU.", "programs": ["dft", "dft", "PET-MAD-S 1.6.0", "dft-python", "simple-dftd3 1.7"], "r²SCAN+rVV10": {"core_hours": 4002.81}, "rev-vdW-DF2": {"core_hours": 478.37}, "optB88-vdW": {"core_hours": 371.97}, "HSE06-D3(BJ)": {"core_hours": 167.82, "card_hours": 0.07}, "ωB97M-V": {"core_hours": 334.52, "card_hours": 0.01}, "searches, and other runs": {"core_hours": 1603.13, "card_hours": 0.35}}}